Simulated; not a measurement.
{"formula": "Ca3IrO6", "space_group": "R-3", "property": "core-level binding energy in X-ray photoemission", "of": {"line": "O 1s"}, "method": {"name": "HSE06 without the valence electrons' spin–orbit coupling, with a core electron taken out of one atom in a supercell of 40 atoms, and the valence electrons relaxed (ΔSCF)", "program": "dft", "known_error": "In our tests without moments, this calculation in HSE06 missed 25 measured lines of B to Ti by 0.45 eV on average, mostly on the low side."}, "notes": ["The spins were started in the crystal's ferrimagnetic order.", "Counted from the valence band's top, an energy tells as much of that top as of the atom's charge, and a spectrum that is counted from the Fermi level would lie higher.", "The sites of O are numbered as the structure lists them, and a value without a site is the mean over its atoms.", "The energies are the calculation's own, with no measured line to set their scale. In the supercell, the DFT code's search for a lower state of the electrons was off. Satellites, vibrations and surfaces are left out.", "The remaining notes are on the crystal's structure and ground state.", "With spin–orbit coupling a gap in r²SCAN is usually too narrow, so it needn't be nearer the real one than the gap without.", "The magnetic orders were compared without spin–orbit coupling, which is strong on Ir, and can change which is lowest.", "r²SCAN can choose the wrong magnetic order, or give one to a crystal that really has none."], "caution": "The crystal's structure or ground state is in some doubt; see the notes after the results.", "values": {"binding_energy_from_the_valence_band_top_eV": 526.38, "binding_energy_from_the_valence_band_top_by_site_eV": {"O1": 526.49, "O2": 526.27}, "counted_from": "the valence band's top"}, "structure": {"cell": {"a": 9.363, "c": 10.912}, "sites": [["Ca", "18f", 0.042, 0.2697, 0.204], ["Ir", "3a", 0, 0, 0], ["Ir", "3b", 0, 0, 0.5], ["O", "18f", 0.027, 0.1786, 0.8956], ["O", "18f", 0.027, 0.1861, 0.4034]], "relaxed_in": "r²SCAN", "starting_structure": "a calculated one from the Open Quantum Materials Database"}, "ground_state": {"method": "r²SCAN", "program": "dft", "energy_above_hull_meV_per_atom": 0, "magnetic_order": "ferrimagnetic"}, "notes_on_the_results": {"notes": ["The same calculation in plain r²SCAN gives a mean of 527.98 eV. Part of that difference is the core's own, and alike in all of the element's crystals.", "The hole leaves the supercell charged. The DFT code adds 0.43 eV for its periodic images, with the electrons' permittivity of 5.3 to 6.2 that it gives in PBEsol+U.", "The remaining notes are on the crystal's structure and ground state.", "Its opposed Ir moments are equal, as in an antiferromagnet, and it counts as ferrimagnetic only because no symmetry relates their sites.", "Without a U, the gap in r²SCAN of a compound with moments on an open d shell can be several times too narrow."]}, "run_times": {"this_property": ["HSE06 single point (20 atoms, 32 k-points, spin-polarised): 45 s on 16 vCPUs (AMD EPYC).", "PBEsol+U DFPT permittivity and Born charges with their ground state (20 atoms, 128 k-points, 128-point k-mesh for the field's response in a reduced basis, spin-polarised): 4.3 min on 16 vCPUs (AMD EPYC).", "pydefect, image-charge correction: 2 s on 4 vCPUs (Intel Xeon).", "HSE06 ΔSCF core-level binding energy from a ground state and a core-hole run, 2 runs (40 atoms, 16 k-points, spin-polarised): 15 to 19 min each on 32 vCPUs (AMD EPYC).", "r²SCAN single point (20 atoms, 32 k-points, spin-polarised): 9 s on 4 vCPUs (AMD EPYC).", "r²SCAN ΔSCF core-level binding energy from a ground state and a core-hole run, 2 runs (40 atoms, 16 k-points, spin-polarised): 79 to 95 s each on 16 vCPUs (AMD EPYC).", "Together these used 20 vCPU-hours."]}}